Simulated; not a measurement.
{"formula": "La2Ni3PtGa4", "space_group": "P-4m2", "property": "orbital make-up of the electronic states", "method": {"name": "r²SCAN, with Löwdin's projections of the states", "program": "our DFT code", "known_error": "In our tests on 61 crystals, our DFT code and VASP agreed within 0.05 eV on a centre and 1 point on a share nine times in ten, but another choice of orbitals often changes a share by 10 to 60% of itself, and typically moves a centre by 0.1 eV, or by 0.3 for an early metal's d and 0.7 for a metal's p."}, "notes": ["Our DFT code projects the states on free atoms' orbitals, made orthogonal by Löwdin's method, and our own script averages over energy, so counts and shares are approximate.", "A shell's centre is the mean energy of the middle 80% of its filled states, over all its element's atoms, and its marks are the means around their 10% and 90% points. Its count includes its share of the bonds, so a formally empty shell has one too.", "Energies are from the Fermi level, and states are counted down to −12 eV, or −17 for La 5d, Ga 4s and Ga 4p. A shell may have gaps between its marks, so its centre is a mean and needn't be a level. Weight in a distant band can pull a mark far out, and the centre too.", "Densities of states are of both spins, and are converged to about 5%, except beside narrow peaks and in dips. Those at the Fermi level are averaged over about 0.1 eV, so beside a steep edge they take in its tail.", "The rest of the states lies in shells that aren't named, such as most elements' outer s, or in no orbital, as between the atoms. Most metals' empty p shells aren't projected on, so their neighbours' counts and shares take in part of that weight.", "The d shell of La is wide enough to take in part of the neighbours' states, so its weight in the filled states and at the Fermi level can be too high.", "The f shell of La is empty in the free atom, so its count is mixed in from other states, and its weight in the filled states and at the Fermi level depends much on the projection.", "These states are calculated without spin–orbit coupling, which would split Pt 5d."], "caution": "The crystal's structure or ground state is in some doubt; see the notes after the results.", "structure": {"cell": {"a": 4.207, "c": 10.082}, "sites": [["La", "2g", 0, 0.5, 0.2552], ["Ni", "1a", 0, 0, 0], ["Ni", "2g", 0, 0.5, 0.6261], ["Pt", "1b", 0.5, 0.5, 0], ["Ga", "1c", 0.5, 0.5, 0.5], ["Ga", "1d", 0, 0, 0.5], ["Ga", "2g", 0, 0.5, 0.8664]], "relaxed_in": "r²SCAN", "starting_structure": "a calculated one from the Alexandria database"}, "values": {"filled_shells": {"La 5d": {"electrons_per_atom": 2.2, "centre_eV": -2.62, "lower_mark_eV": -7.0, "upper_mark_eV": -0.3}, "La 4f": {"electrons_per_atom": 0.2, "centre_eV": -1.7, "lower_mark_eV": -4.6, "upper_mark_eV": -0.2}, "Ni 3d": {"electrons_per_atom": 8.8, "centre_eV": -1.83, "lower_mark_eV": -2.8, "upper_mark_eV": -1.0}, "Pt 5d": {"electrons_per_atom": 8.9, "centre_eV": -3.77, "lower_mark_eV": -5.3, "upper_mark_eV": -2.1}, "Ga 4s": {"electrons_per_atom": 1.2, "centre_eV": -6.59, "lower_mark_eV": -8.6, "upper_mark_eV": -2.3}, "Ga 4p": {"electrons_per_atom": 2.3, "centre_eV": -2.88, "lower_mark_eV": -7.5, "upper_mark_eV": -0.4}}, "states_at_the_fermi_level_per_eV_per_atom": 0.67, "mean_states_per_eV_per_atom_in_ranges_from_the_fermi_level": {"−1.5 to 0 eV": 0.77, "−0.3 to 0 eV": 0.75, "0 to 0.3 eV": 0.7, "0 to 1.5 eV": 0.5}, "shares_at_the_fermi_level_percent": {"Ga 4p": 35, "La 5d": 24, "Ni 3d": 24, "Pt 5d": 4, "Ga 4s": 3, "La 4f": 3, "the rest": 7}, "states_at_the_fermi_level_per_eV_per_atom_of_its_element": {"La 5d": 0.81, "La 4f": 0.091, "Ni 3d": 0.54, "Pt 5d": 0.26, "Ga 4s": 0.051, "Ga 4p": 0.58}}, "ground_state": {"method": "r²SCAN", "program": "our DFT code", "energy_above_hull_meV_per_atom": 32, "magnetic_order": "antiferromagnetic", "kind_of_order_is_decided_in_this_method": false}, "notes_on_the_results": {"notes": ["Within 1.5 eV of the Fermi level the density of states, per eV and atom and averaged over about 0.1 eV, is highest (2.29) at the lower end of that range. Within 1.5 eV of the Fermi level it is lowest (0.34) at +1.45 eV.", "The remaining notes are on the crystal's structure and ground state.", "The magnetic order is undecided, since the lowest states are too close to rank with confidence. DFT often gives a metal weak moments that the real one lacks, so this one's may not be real."]}, "run_times": {"this_property": ["Our DFT code, r²SCAN single point with density of states (20 atoms, 6×6×6 k-mesh, 12×12×12 k-mesh for the density of states, spin-polarised): 7.4 min on 16 vCPUs (AMD EPYC)."]}}